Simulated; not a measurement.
{"formula": "CsBa2SnS4Cl", "space_group": "P2_1/c", "property": "the gap and the moments in HISS, a hybrid with two range separations", "method": {"name": "a middle-range hybrid, starting from the crystal as relaxed in r²SCAN+rVV10", "program": "dft", "run_in": "HISS", "in_general": "HISS has exact exchange only at middle range (Lucero et al., 2012). Spin–orbit coupling and zero-point motion are left out. Allowing for those, in our tests it usually beat HSE06 in main-group semiconductors above 1.5 eV (tetrahedral ones mostly within 0.3), copper and silver halides, and wide-gap ionic crystals, though there it stays too narrow. Narrower gaps were too wide, and transition-metal oxides' by up to 3 eV. The DFT code gives the levels and the moments, and our own scripts find the band edges among them.", "caveats": ["The authors of HISS fitted its three parameters partly to the band gaps of a small set of solids, and this crystal may have been among them."]}, "notes": ["The DFT code calculated the crystal as relaxed in r²SCAN+rVV10, with no atom moved, in HISS, which has exact exchange only at middle range, on PBE: at most 36%, where two electrons are 0.8 Å apart, and none where they meet or are far apart."], "structure": {"cell": {"a": 9.986, "b": 8.824, "c": 12.534, "beta": 90.74}, "sites": [["Cs", "4e", 0.0214, 0.0844, 0.328], ["Ba", "4e", 0.2473, 0.6032, 0.4769], ["Ba", "4e", 0.4798, 0.0936, 0.3219], ["Sn", "4e", 0.2576, 0.1883, 0.5995], ["S", "4e", 0.06, 0.1746, 0.0582], ["S", "4e", 0.2809, 0.1279, 0.7852], ["S", "4e", 0.2828, 0.5387, 0.9991], ["S", "4e", 0.4466, 0.1585, 0.0619], ["Cl", "4e", 0.2832, 0.6713, 0.7262]], "relaxed_in": "r²SCAN+rVV10", "starting_structure": "a measured one from the Crystallography Open Database"}, "values": {"band_gap_by_HISS_in_eV": 4.28, "excess_of_the_least_direct_gap_over_the_band_gap_by_HISS_in_eV": 0}, "notes_on_the_results": {"notes": ["Band gap (HISS): 4.28 eV, direct, at Γ. r²SCAN+rVV10's own gap is 3.14 eV, from Γ to a point near k = (0.01, 0.44, 0.07), and its least direct gap is 3.15 eV. Here k is in the reciprocal axes of the conventional cell."]}, "run_times": {"this_calculation": ["HISS single point with band energies (36 atoms, 4 k-points, bands at 7 k-points): 4.7 min on 32 vCPUs (AMD EPYC)."]}}